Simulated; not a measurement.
{"material": "amorphous Al₀.₆La₀.₄O₁.₅ on monolayer MoS₂", "family": "amorphous insulators on monolayer channels", "design": {"channel": "MoS2", "host": "Al", "guest": "La", "share": 0.4, "nitrogen": 0}, "what": "one periodic stack of amorphous Al₀.₆La₀.₄O₁.₅ and monolayer MoS₂, with two interfaces", "formula": "Al29La19Mo12H8O76S24", "method": "A stack is periodic, with one perfect trigonal prismatic sheet of 12 formula units between the two faces of a film of the insulator. The film was melted and quenched alone by the learned potential PET-MAD, with every mass set to 25 u, and four hydrogens on each face, which extra anions balance (two H₂O in an oxide). Restraints kept it within 21 Å, the anions apart, and each hydrogen on an anion near its face. That potential, with D3's dispersion, laid the sheet on the film and set the stack's height. Then r²SCAN+rVV10 relaxed its atoms for up to about eight steps at Γ, and r²SCAN at one other k-point lined up the sheet and the film's middle by the potentials at their atoms. The insulator's edges are medians over 6 cells of the glass alone, which PET-MAD quenched and r²SCAN relaxed. They are from PBE0 with 1/ε∞ of exact exchange, in one snapshot of PET-MAD's zero-point and 300 K vibrations. The sheet is cut from the 2H crystal, as r²SCAN+rVV10 relaxes that. Its edges are the free sheet's in HSE06, each moved as spin–orbit coupling moves r²SCAN's. The code is our DFT code, but for the crystal, the spin–orbit shifts and the glass's ε∞, which are VASP's.", "check_against_measurements": {"summary": "This method failed its check, against 20 barriers for holes by photoemission on MoS₂ and WS₂ of one or more layers. A change of insulator was 1.31 eV off (root mean square), where 0.5 was allowed and predicting no change gives 1.28. The values were 1.0 eV off, and the worst, one each of TiO₂ and ZnO, 2.5 eV. Three changes of channel on silica were 0.95 eV off, against 0.57. Six conduction edges by internal photoemission were from 0.4 eV too low to 1.4 eV too high. These figures are from before hydrogen was tethered to the anions in the melt. The channel's gap, which the barrier for electrons subtracts, is unchecked, as are the density, the permittivity and the bonds.", "properties": {}}, "caveats": ["The barriers rest on the dipoles of the film's faces, which the potential and the assumed amount of hydrogen set, and the standard errors leave that out. The potential feels no long-range field, and nothing keeps a film unpolarised. So a stack's barriers are for the film's middle, between faces whose own can differ by 2 eV. An insulator that is grown on a sheet may meet it quite differently, and its screening of the sheet's gap isn't included.", "A stack has a gap if r²SCAN gives it over 0.3 eV at its one k-point. The others are averaged in, and the mean is unsound if they are the majority.", "By our own rule, a cell is partly crystallised if its cations' strongest Bragg peak is over half a perfect crystal's. Glassy ones have 0.15 to 0.4 of it, and some lie between.", "The hybrid's gaps of these glasses can miss those of real films by about 2 eV either way. Silica's is 9.9 eV against a measured 8.9 (Afanas'ev and Stesmans, 2000).", "The quick quench leaves defects in some films, such as molecules of water, or silicon with under four anions."], "against_photoemission": "This very pair wasn't compared. In the check's Al₂O₃ on monolayer MoS₂, the insulator's conduction edge over the channel's valence edge is 0.31 eV above one group's measured value, and the barrier for holes is 0.61 eV below one group's measured value. In the check's Al₂O₃ on multilayer MoS₂, the barrier for holes is within 0.1 eV of the median of 2 series of measurements (whose values span 0.0 eV). In the check's Al₀.₇₁Hf₀.₂₉O₁.₆₅ on multilayer MoS₂, the barrier for holes is 0.25 eV below one group's measured value. This design may miss by another amount.", "this_stack": {"electron_barrier_ev": 2.962, "hole_barrier_ev": 1.277, "r2scan_gap_at_one_k_point_ev": 1.52}, "mean_of_all_stacks": {"electron_barrier_ev": 3.231, "hole_barrier_ev": 1.006, "percent_with_a_gap": 100.0}, "partly_crystallised": false, "strongest_bragg_peak_of_the_cations": 0.293, "closest_pair_across_without_hydrogen": {"atoms": "S–O", "angstrom": 2.73}, "hydrogens_on_no_anion": 0, "oxygens_with_two_or_more_hydrogens": 0, "quench_ps": 15.3, "structure_from_learned_potential": {"lattice_angstrom": [[11.0, 0.0, 0.0], [-5.5, 9.526, 0.0], [0.0, 0.0, 25.455]], "sites_fractional": [["Mo", 0.1686, 0.6792, 0.0559], ["S", 0.8352, 0.3454, 0.9957], ["S", 0.8371, 0.3471, 0.1181], ["Mo", 0.336, 0.0128, 0.0568], ["S", 0.0014, 0.6778, 0.9949], ["S", 0.0027, 0.6801, 0.1173], ["Mo", 0.169, 0.179, 0.0568], ["S", 0.8351, 0.845, 0.9944], ["S", 0.8346, 0.8445, 0.1163], ["Mo", 0.3356, 0.5128, 0.0569], ["S", 0.0026, 0.1787, 0.9952], ["S", 0.0013, 0.1782, 0.1171], ["Mo", 0.5021, 0.8472, 0.0569], ["S", 0.1689, 0.5119, 0.9951], ["S", 0.1697, 0.5128, 0.1166], ["Mo", 0.5031, 0.3463, 0.0575], ["S", 0.169, 0.0127, 0.9957], ["S", 0.1677, 0.0117, 0.1175], ["Mo", 0.6695, 0.6786, 0.0558], ["S", 0.3363, 0.3468, 0.9969], ["S", 0.3348, 0.3466, 0.1187], ["Mo", 0.8355, 0.0114, 0.0561], ["S", 0.5015, 0.6806, 0.9963], ["S", 0.5034, 0.6803, 0.1175], ["Mo", 0.67, 0.1809, 0.0577], ["S", 0.3363, 0.8473, 0.9949], ["S", 0.3347, 0.8454, 0.1174], ["Mo", 0.8362, 0.5121, 0.0567], ["S", 0.5045, 0.1807, 0.9965], ["S", 0.5021, 0.1792, 0.1185], ["Mo", 0.0014, 0.8447, 0.0559], ["S", 0.6697, 0.5106, 0.9956], ["S", 0.6703, 0.5141, 0.1177], ["Mo", 0.0017, 0.3455, 0.0562], ["S", 0.67, 0.0163, 0.9967], ["S", 0.6698, 0.0125, 0.1179], ["O", 0.283, 0.0736, 0.636], ["O", 0.0799, 0.5388, 0.2228], ["O", 0.335, 0.4321, 0.6177], ["O", 0.1169, 0.6811, 0.5381], ["Al", 0.7003, 0.4119, 0.6931], ["O", 0.3856, 0.5453, 0.724], ["O", 0.8428, 0.596, 0.6931], ["La", 0.9863, 0.5573, 0.6182], ["Al", 0.314, 0.1837, 0.3707], ["Al", 0.9834, 0.6875, 0.7391], ["Al", 0.5728, 0.1566, 0.7587], ["O", 0.0016, 0.5573, 0.7721], ["Al", 0.444, 0.0832, 0.6386], ["La", 0.5763, 0.4994, 0.3459], ["O", 0.4216, 0.912, 0.639], ["O", 0.7938, 0.1192, 0.5047], ["O", 0.2266, 0.6395, 0.4402], ["O", 0.0874, 0.9362, 0.5088], ["O", 0.9169, 0.279, 0.7769], ["O", 0.0853, 0.2781, 0.8608], ["O", 0.5443, 0.6799, 0.2756], ["O", 0.3383, 0.2069, 0.8957], ["O", 0.1489, 0.0672, 0.7286], ["La", 0.2472, 0.398, 0.4424], ["O", 0.4757, 0.8865, 0.3328], ["La", 0.7785, 0.1228, 0.34], ["La", 0.6905, 0.5852, 0.4988], ["O", 0.8067, 0.8686, 0.486], ["O", 0.22, 0.621, 0.6548], ["La", 0.1891, 0.4543, 0.7876], ["O", 0.7119, 0.0774, 0.6515], ["Al", 0.5358, 0.6915, 0.4266], ["La", 0.5392, 0.7913, 0.7501], ["O", 0.1999, 0.2264, 0.5237], ["O", 0.3375, 0.8171, 0.7459], ["O", 0.7708, 0.3309, 0.8527], ["Al", 0.5004, 0.4466, 0.5982], ["O", 0.586, 0.1201, 0.2686], ["Al", 0.5283, 0.2153, 0.5265], ["O", 0.5148, 0.7409, 0.6558], ["Al", 0.1557, 0.8848, 0.3212], ["Al", 0.5892, 0.9087, 0.6258], ["O", 0.2667, 0.8761, 0.2649], ["O", 0.9129, 0.0148, 0.8106], ["Al", 0.7437, 0.2256, 0.6149], ["Al", 0.2794, 0.7905, 0.6818], ["Al", 0.6299, 0.2797, 0.4129], ["O", 0.6755, 0.2981, 0.4823], ["Al", 0.7384, 0.9753, 0.4629], ["O", 0.1959, 0.9114, 0.8603], ["O", 0.889, 0.6836, 0.5701], ["O", 0.7723, 0.8679, 0.7216], ["O", 0.7953, 0.9249, 0.3092], ["O", 0.8488, 0.0453, 0.4076], ["Al", 0.1855, 0.3378, 0.5729], ["La", 0.3778, 0.9042, 0.4235], ["O", 0.6043, 0.873, 0.8879], ["O", 0.6697, 0.7292, 0.814], ["Al", 0.7252, 0.7708, 0.2667], ["O", 0.1434, 0.3135, 0.7188], ["O", 0.763, 0.6389, 0.2897], ["O", 0.4609, 0.543, 0.4678], ["Al", 0.8326, 0.8446, 0.7841], ["O", 0.5733, 0.4373, 0.6591], ["O", 0.4407, 0.1285, 0.8037], ["La", 0.3421, 0.2935, 0.7117], ["O", 0.6055, 0.6129, 0.575], ["O", 0.0323, 0.6983, 0.3019], ["O", 0.0093, 0.3512, 0.3422], ["Al", 0.4282, 0.9925, 0.2966], ["O", 0.8543, 0.3453, 0.5666], ["La", 0.5384, 0.3476, 0.8486], ["O", 0.712, 0.8954, 0.5876], ["O", 0.9231, 0.6786, 0.4596], ["La", 0.9987, 0.567, 0.387], ["O", 0.5257, 0.1804, 0.6949], ["O", 0.4789, 0.2924, 0.4021], ["O", 0.3827, 0.0834, 0.4932], ["O", 0.7517, 0.428, 0.3781], ["La", 0.9377, 0.8852, 0.4096], ["O", 0.1486, 0.8307, 0.3881], ["Al", 0.9536, 0.9869, 0.2713], ["O", 0.0702, 0.982, 0.3159], ["O", 0.9588, 0.7975, 0.7789], ["O", 0.687, 0.6831, 0.4058], ["La", 0.1597, 0.0754, 0.8246], ["O", 0.426, 0.6151, 0.372], ["Al", 0.1583, 0.6876, 0.2632], ["O", 0.6099, 0.1178, 0.3971], ["Al", 0.5442, 0.6976, 0.8622], ["O", 0.8051, 0.3573, 0.6619], ["O", 0.6898, 0.3564, 0.7602], ["O", 0.57, 0.1602, 0.5863], ["Al", 0.437, 0.7151, 0.3164], ["O", 0.8652, 0.8626, 0.2232], ["O", 0.5604, 0.8539, 0.4476], ["O", 0.3518, 0.3296, 0.7987], ["Al", 0.1284, 0.9685, 0.672], ["O", 0.522, 0.546, 0.8944], ["La", 0.9369, 0.0246, 0.5584], ["Al", 0.8337, 0.293, 0.5012], ["O", 0.0015, 0.1581, 0.2481], ["La", 0.1687, 0.3872, 0.2853], ["O", 0.6276, 0.0411, 0.7821], ["O", 0.9783, 0.9452, 0.64], ["O", 0.5039, 0.351, 0.5456], ["O", 0.3033, 0.3203, 0.3382], ["O", 0.1173, 0.7967, 0.6857], ["La", 0.7548, 0.7343, 0.6424], ["Al", 0.0148, 0.7555, 0.5186], ["O", 0.3393, 0.0529, 0.3386], ["Al", 0.2294, 0.099, 0.4911], ["O", 0.9766, 0.4236, 0.4665], ["La", 0.3647, 0.8915, 0.8362], ["O", 0.392, 0.6712, 0.8296], ["O", 0.0348, 0.2343, 0.6091], ["Al", 0.8554, 0.3963, 0.7918], ["O", 0.1932, 0.4644, 0.5294], ["Al", 0.3537, 0.5769, 0.6597], ["Al", 0.132, 0.5629, 0.4976], ["La", 0.936, 0.1294, 0.7039], ["O", 0.1965, 0.1294, 0.4248], ["La", 0.8202, 0.1387, 0.851], ["O", 0.2627, 0.631, 0.2947], ["H", 0.5914, 0.1558, 0.2337], ["H", 0.9744, 0.1507, 0.2114], ["H", 0.0021, 0.5173, 0.2], ["H", 0.8607, 0.6587, 0.2874], ["H", 0.4487, 0.5017, 0.9203], ["H", 0.3235, 0.1343, 0.9203], ["H", 0.1348, 0.3028, 0.8937], ["H", 0.6025, 0.883, 0.9255]]}, "structure_after_r2scan": {"lattice_angstrom": [[11.0, 0.0, 0.0], [-5.5, 9.526, 0.0], [0.0, 0.0, 25.455]], "sites_fractional": [["Mo", 0.1928, 0.7255, 0.0612], ["S", 0.8605, 0.3933, 0.0003], ["S", 0.8598, 0.3921, 0.123], ["Mo", 0.3593, 0.059, 0.0614], ["S", 0.0259, 0.7253, 0.9998], ["S", 0.0271, 0.728, 0.1226], ["Mo", 0.1928, 0.2244, 0.0619], ["S", 0.8593, 0.8921, 0.9988], ["S", 0.8588, 0.8933, 0.1214], ["Mo", 0.3595, 0.5585, 0.0616], ["S", 0.0275, 0.2266, 0.0003], ["S", 0.0251, 0.2246, 0.1228], ["Mo", 0.526, 0.8925, 0.0613], ["S", 0.193, 0.5586, 0.9997], ["S", 0.1949, 0.5596, 0.1224], ["Mo", 0.527, 0.3924, 0.062], ["S", 0.1921, 0.0585, 0.0003], ["S", 0.1919, 0.0575, 0.1232], ["Mo", 0.6935, 0.726, 0.0611], ["S", 0.3588, 0.3904, 0.0012], ["S", 0.3595, 0.3921, 0.1234], ["Mo", 0.8592, 0.0585, 0.0605], ["S", 0.5255, 0.7246, 0.0008], ["S", 0.5267, 0.7262, 0.1229], ["Mo", 0.6934, 0.2266, 0.0616], ["S", 0.3593, 0.8926, 0.9997], ["S", 0.3594, 0.892, 0.1227], ["Mo", 0.8605, 0.5595, 0.062], ["S", 0.5271, 0.2266, 0.0003], ["S", 0.5263, 0.2251, 0.1232], ["Mo", 0.0255, 0.8924, 0.0611], ["S", 0.694, 0.5583, 0.0005], ["S", 0.694, 0.5606, 0.1233], ["Mo", 0.0269, 0.3932, 0.0617], ["S", 0.6931, 0.0607, 0.9998], ["S", 0.6933, 0.0588, 0.1226], ["O", 0.2686, 0.0605, 0.6353], ["O", 0.0515, 0.5659, 0.2108], ["O", 0.3191, 0.4102, 0.6188], ["O", 0.0989, 0.6645, 0.5376], ["Al", 0.6858, 0.3979, 0.6917], ["O", 0.3711, 0.5311, 0.7231], ["O", 0.8277, 0.5821, 0.6925], ["La", 0.9698, 0.5442, 0.6176], ["Al", 0.3222, 0.1655, 0.371], ["Al", 0.9682, 0.6744, 0.7386], ["Al", 0.5567, 0.1466, 0.7576], ["O", 0.9868, 0.5456, 0.7723], ["Al", 0.4296, 0.0695, 0.6375], ["La", 0.5881, 0.4709, 0.3407], ["O", 0.4056, 0.8975, 0.6382], ["O", 0.7828, 0.096, 0.5008], ["O", 0.225, 0.6323, 0.4446], ["O", 0.0721, 0.9169, 0.5037], ["O", 0.8995, 0.2662, 0.776], ["O", 0.0695, 0.2588, 0.8627], ["O", 0.5775, 0.6726, 0.2605], ["O", 0.348, 0.2026, 0.902], ["O", 0.1359, 0.0523, 0.7282], ["La", 0.2069, 0.3636, 0.4418], ["O", 0.5139, 0.8881, 0.3108], ["La", 0.7591, 0.0789, 0.3363], ["La", 0.6642, 0.5785, 0.4946], ["O", 0.7872, 0.8427, 0.4826], ["O", 0.2043, 0.6053, 0.6539], ["La", 0.177, 0.4386, 0.7875], ["O", 0.6945, 0.0614, 0.6522], ["Al", 0.5139, 0.6643, 0.4093], ["La", 0.523, 0.7744, 0.7488], ["O", 0.1798, 0.2031, 0.5239], ["O", 0.3207, 0.8031, 0.7449], ["O", 0.7537, 0.3185, 0.852], ["Al", 0.4848, 0.4298, 0.596], ["O", 0.5812, 0.1467, 0.2712], ["Al", 0.5204, 0.2035, 0.5249], ["O", 0.4979, 0.7248, 0.6546], ["Al", 0.1673, 0.8692, 0.3256], ["Al", 0.5737, 0.894, 0.6253], ["O", 0.273, 0.8763, 0.2639], ["O", 0.9028, 0.0055, 0.8081], ["Al", 0.7299, 0.2097, 0.615], ["Al", 0.2634, 0.7751, 0.6807], ["Al", 0.6346, 0.2556, 0.4112], ["O", 0.6687, 0.2743, 0.4811], ["Al", 0.7244, 0.9522, 0.4578], ["O", 0.1995, 0.9235, 0.8681], ["O", 0.8706, 0.6714, 0.5684], ["O", 0.7557, 0.8501, 0.7214], ["O", 0.814, 0.8993, 0.3101], ["O", 0.8456, 0.0278, 0.4051], ["Al", 0.17, 0.3158, 0.5739], ["La", 0.3657, 0.8866, 0.4308], ["O", 0.5841, 0.8703, 0.889], ["O", 0.6587, 0.727, 0.8163], ["Al", 0.758, 0.7542, 0.2633], ["O", 0.1294, 0.2984, 0.7184], ["O", 0.7877, 0.6169, 0.2862], ["O", 0.4369, 0.517, 0.4505], ["Al", 0.8202, 0.8333, 0.7836], ["O", 0.5613, 0.4246, 0.6567], ["O", 0.4235, 0.1237, 0.8013], ["La", 0.3287, 0.2792, 0.7105], ["O", 0.5805, 0.5972, 0.5728], ["O", 0.0583, 0.6825, 0.3063], ["O", 0.0816, 0.3776, 0.3619], ["Al", 0.4369, 0.9901, 0.2936], ["O", 0.8443, 0.3247, 0.5667], ["La", 0.5258, 0.3437, 0.8469], ["O", 0.6979, 0.8822, 0.5873], ["O", 0.9018, 0.6546, 0.4577], ["La", 0.0007, 0.5518, 0.3909], ["O", 0.5123, 0.1694, 0.6935], ["O", 0.4884, 0.2739, 0.4005], ["O", 0.371, 0.0668, 0.4939], ["O", 0.7591, 0.3974, 0.3742], ["La", 0.9267, 0.8614, 0.4061], ["O", 0.1433, 0.8153, 0.3934], ["Al", 0.9775, 0.9817, 0.2744], ["O", 0.0901, 0.9745, 0.3199], ["O", 0.9447, 0.7832, 0.7797], ["O", 0.6745, 0.6628, 0.3959], ["La", 0.1482, 0.0727, 0.8243], ["O", 0.421, 0.6038, 0.3496], ["Al", 0.1715, 0.6889, 0.2555], ["O", 0.61, 0.0905, 0.3961], ["Al", 0.5314, 0.6952, 0.8633], ["O", 0.7912, 0.3436, 0.6611], ["O", 0.6751, 0.345, 0.7591], ["O", 0.5572, 0.1473, 0.5856], ["Al", 0.4624, 0.713, 0.2934], ["O", 0.906, 0.8592, 0.2243], ["O", 0.5505, 0.8285, 0.4356], ["O", 0.331, 0.3209, 0.7993], ["Al", 0.1144, 0.9536, 0.6713], ["O", 0.5159, 0.5488, 0.8977], ["La", 0.9215, 0.0019, 0.5563], ["Al", 0.8266, 0.2721, 0.5016], ["O", 0.0109, 0.1559, 0.2587], ["La", 0.2057, 0.3938, 0.2947], ["O", 0.6044, 0.0266, 0.7826], ["O", 0.9624, 0.9281, 0.6401], ["O", 0.4918, 0.338, 0.5423], ["O", 0.329, 0.2968, 0.329], ["O", 0.102, 0.7818, 0.6848], ["La", 0.7365, 0.7164, 0.6409], ["Al", 0.994, 0.7351, 0.5162], ["O", 0.3477, 0.0243, 0.3458], ["Al", 0.2173, 0.0825, 0.4901], ["O", 0.9766, 0.4034, 0.469], ["La", 0.3523, 0.8851, 0.8338], ["O", 0.3783, 0.6626, 0.8304], ["O", 0.0182, 0.2096, 0.609], ["Al", 0.8406, 0.3849, 0.7912], ["O", 0.1875, 0.4508, 0.5333], ["Al", 0.3377, 0.5601, 0.6584], ["Al", 0.1282, 0.5491, 0.5011], ["La", 0.9233, 0.1114, 0.7007], ["O", 0.2011, 0.1264, 0.4235], ["La", 0.8022, 0.124, 0.8477], ["O", 0.2934, 0.632, 0.264], ["H", 0.59, 0.1794, 0.2357], ["H", 0.9878, 0.1605, 0.2223], ["H", 0.9594, 0.5548, 0.2152], ["H", 0.8864, 0.6394, 0.2884], ["H", 0.4373, 0.4981, 0.9211], ["H", 0.3131, 0.1023, 0.9059], ["H", 0.1184, 0.2912, 0.8957], ["H", 0.583, 0.8808, 0.9265]]}, "definitions": "The barrier for holes is the channel's valence edge less the insulator's, and that for electrons is the insulator's conduction edge less the channel's. By our own rule, the glass's valence edge passes over one filled level for every 20 anions, which in oxides usually puts it 0.2 to 0.7 eV under the highest, and with nitrogen can put it further. Its conduction edge passes over up to as many empty levels that are spread over fewer than ten atoms.", "run_times": ["r²SCAN and HSE06 on the channel in our DFT code, 2 runs (3 to 12 atoms): 8 to 30 s each on 16 vCPUs (AMD EPYC, Intel Xeon).", "melt, quench and vibrations of the glass with PET-MAD, 6 runs (105 atoms): 1,071 to 1,302 s each on 4 vCPUs (Intel Xeon).", "r²SCAN relaxation of the glass in our DFT code, 6 runs (105 atoms): 210 to 512 s each on 16 vCPUs (AMD EPYC, Intel Xeon).", "levels of the glass in our DFT code, once with HSE06 and twice with dielectric-dependent PBE0, 6 runs (105 atoms): 208 to 375 s each on 16 vCPUs (AMD EPYC).", "melt and quench of the film with PET-MAD, 16 runs (132 atoms): 715 to 2,757 s each on 4 vCPUs (AMD EPYC, Intel Xeon).", "relaxation of the sheet on the film with PET-MAD and D3, 16 runs (168 atoms): 293 to 1,116 s each on 4 vCPUs (AMD EPYC, Intel Xeon).", "r²SCAN+rVV10 relaxation of the stack in our DFT code, 16 runs (168 atoms): 71 to 252 s each on 16 vCPUs (AMD EPYC, Intel Xeon)."]}